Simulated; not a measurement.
{"formula": "Al4SbAs3", "space_group": "P-43m", "property": "self-trapping of a carrier as a small polaron", "of": {"carrier": "electron"}, "method": {"name": "r²SCAN+rVV10 supercell at one k-point, searched from several distortions in PBEsol, with the carrier's self-interaction avoided by taking its energy from an orbital of the distorted, neutral cell and its forces from a run with a twentieth of it", "program": "VASP 6.6.1, with our DFT code for the permittivities", "known_error": "In 34 cases in oxides and halides, of which only three were free holes, it agreed with measurement on whether a carrier traps itself."}, "notes": ["A starting distortion around a single atom was calculated for Al, and for no other element.", "The values leave out spin–orbit coupling.", "The remaining notes are on the crystal's structure and ground state.", "Without spin–orbit coupling, a narrow gap in r²SCAN+rVV10 of a compound of Sb, Te, Hg or Tl can be too wide as well as too narrow.", "With spin–orbit coupling a gap in r²SCAN+rVV10 is usually too narrow, so it needn't be nearer the real one than the gap without."], "structure": {"cell": {"a": 5.79}, "sites": [["Al", "4e", 0.2591, 0.2591, 0.2591], ["Sb", "1a", 0, 0, 0], ["As", "3c", 0, 0.5, 0.5]], "relaxed_in": "r²SCAN+rVV10", "starting_structure": "an ordered model of a disordered alloy, made by putting other elements into a structure from the Materials Project or the Crystallography Open Database and relaxing it with the learned potential PET-OMat"}, "values": {"trapping_energy_eV": 0.0}, "ground_state": {"method": "r²SCAN+rVV10", "program": "our DFT code", "energy_above_hull_meV_per_atom": 30, "magnetic_order": "none"}, "repeats": [{"of": "the study of self-trapping", "report": ["Self-trapping wasn't repeated, since no localised state was found."]}], "notes_on_the_results": {"notes": ["The supercell has 48 atoms, and its images lie 10.0 Å apart. In that cell, at one mean-value k-point, away from Γ, VASP relaxed two starting distortions with PBEsol, in which none bound the electron, and then the likeliest of them with r²SCAN+rVV10. In r²SCAN+rVV10, at that k-point, the undistorted cell's lowest empty orbital is 53% on Al, 39% on As and 8% on Sb, counting only what lies within spheres about the atoms, which would miss much of it if it is s-like.", "No self-trapped electron was found. From the likeliest starting structure it spread too far to count as localised in both functionals, even when the forces that it exerts on the atoms were artificially increased. So the trapping energy is given as 0. A large polaron, wider than the cell, isn't ruled out."]}, "run_times": {"this_property": ["Our DFT code, r²SCAN single point, 2 runs (8 atoms): 7 s (54 k-points) and 8 s (256 k-points) on 4 vCPUs (AMD EPYC).", "Our DFT code, r²SCAN single point with band energies, 2 runs (8 atoms, 54 k-points): 5 s (bands at 2 k-points) and 8 s (bands at 19 k-points) on 4 vCPUs (AMD EPYC).", "Our DFT code, r²SCAN DFPT Γ-point phonons, permittivity and Born charges with their ground state (8 atoms, 108 k-points, 500-point k-mesh for the density and further k-points of its own for the field's response): 20 s on 16 vCPUs (AMD EPYC)."]}}